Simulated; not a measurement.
{"material": "W(110) on Pt₂Si(112) (ThH₂ structure)", "family": "metal films on silicides and a germanide", "design": {"metal": "W(110)", "substrate": "Pt2Si(112)"}, "interface": "W(110) on Pt₂Si(112) (ThH₂ structure)", "metal_structure": "bcc", "model": "A clean film on a clean face, at 0 K. It is strained to a common cell with at least six of its atoms to a layer, and never to a smaller one or a multiple of that, even where the two lattices match, so it usually meets the face at many different sites. The work of adhesion is the work to part them, or twice the metal's surface energy if that is less. The contact angle follows from it by the Young–Dupré equation.", "method": "r²SCAN+rVV10 with PAW at 450 eV, in the DFT code. The learned potential PET-MAD searched for the face's reconstruction and the film's placing, and DFT relaxed the lowest that it found, with the ceramic's lower half held and the film's outer layers rigid. There is no dipole correction. Each material's crystal and surface energy, and an insulator's band edges, were calculated once beforehand, and aren't among this design's timed runs.", "check_against_measurements": {"summary": "No measurement of wetting was found for these crystals, so the values are unchecked. On insulating oxides and halides, the same method's changes were 0.73 J/m² off, against 0.84 for predicting none.", "properties": {}}, "work_of_adhesion_J_per_m2": 4.4, "work_to_part_J_per_m2": 4.4, "work_to_part_before_sides_relax_J_per_m2": 4.6, "work_to_part_by_PET_MAD_J_per_m2": 3.78, "contact_angle_degrees": 83, "metal_surface_energy_J_per_m2": 3.91, "ceramic_surface_energy_mean_of_both_faces_J_per_m2": 1.81, "first_layer_above_highest_ceramic_atom_angstrom": 2.2, "first_layer_to_nearest_ceramic_atom": {"W–Si": {"least_angstrom": 2.59, "mean_angstrom": 2.95}, "W–Pt": {"least_angstrom": 2.68, "mean_angstrom": 2.74}}, "in_the_top_angstrom_of_a_cell_of_the_bare_face": "1 Si and 2 Pt", "area_angstrom2": 113.2, "film_principal_strains": [0.0282, -0.0266], "angle_as_laid_between_film_shortest_in_plane_bond_and_face_shortest_repeat_degrees": 22.3, "k_mesh": [5, 2, 1], "crystals": ["Pt₂Si is indexed in I4/mmm, with a = 3.935 Å, c = 5.933 Å, as DFT relaxed it. It started from the Crystallography Open Database's entry 1539010, which PET-MAD relaxed first."], "structure_relaxed_by_PET_MAD": {"cell_angstrom": [[-5.564, 0.0, 0.0], [0.0, -20.335, 0.0], [0.0, 0.0, 28.145]], "elements": ["Si", "Si", "Si", "Si", "Si", "Pt", "Pt", "Pt", "Pt", "Pt", "Pt", "Pt", "Pt", "Pt", "Pt", "Si", "Si", "Si", "Si", "Si", "Pt", "Pt", "Pt", "Pt", "Pt", "Pt", "Pt", "Pt", "Pt", "Pt", "Si", "Si", "Si", "Si", "Si", "Pt", "Pt", "Pt", "Pt", "Pt", "Pt", "Pt", "Pt", "Pt", "Pt", "Pt", "Pt", "Pt", "Pt", "Pt", "Pt", "Pt", "Pt", "Pt", "Pt", "Si", "Si", "Si", "Si", "Si", "Pt", "Pt", "Pt", "Pt", "Pt", "Pt", "Pt", "Pt", "Pt", "Pt", "Si", "Si", "Si", "Si", "Si", "W", "W", "W", "W", "W", "W", "W", "W", "W", "W", "W", "W", "W", "W", "W", "W", "W", "W", "W", "W", "W", "W", "W", "W", "W", "W", "W", "W", "W", "W", "W", "W", "W", "W", "W", "W", "W", "W", "W", "W", "W", "W", "W", "W", "W", "W", "W", "W", "W", "W", "W", "W", "W", "W", "W", "W", "W", "W", "W", "W", "W", "W", "W", "W"], "positions_angstrom": [[-2.785, -13.846, 5.5], [-2.785, -9.779, 5.5], [-2.785, -5.712, 5.5], [-2.785, -1.645, 5.5], [-2.785, -17.913, 5.5], [-4.129, -15.879, 5.642], [-4.129, -11.812, 5.642], [-4.129, -7.745, 5.642], [-4.129, -3.678, 5.642], [-4.129, -19.946, 5.642], [-1.443, -15.879, 5.645], [-1.443, -11.812, 5.645], [-1.443, -7.745, 5.645], [-1.443, -3.678, 5.645], [-1.443, -19.946, 5.645], [-0.001, -15.878, 7.542], [-0.001, -11.811, 7.542], [-0.001, -7.744, 7.542], [-0.001, -3.677, 7.542], [-0.001, -19.945, 7.542], [-1.387, -13.844, 7.583], [-1.387, -9.778, 7.583], [-1.387, -5.711, 7.583], [-1.387, -1.644, 7.583], [-1.387, -17.912, 7.583], [-4.179, -13.844, 7.583], [-4.179, -9.777, 7.583], [-4.179, -5.71, 7.583], [-4.179, -1.644, 7.583], [-4.179, -17.911, 7.583], [-2.782, -13.844, 9.574], [-2.782, -9.777, 9.574], [-2.782, -5.71, 9.574], [-2.782, -1.643, 9.574], [-2.782, -17.911, 9.574], [-4.173, -15.877, 9.574], [-4.173, -11.81, 9.574], [-4.173, -7.743, 9.574], [-4.173, -3.676, 9.574], [-4.173, -19.944, 9.574], [-1.391, -15.877, 9.574], [-1.391, -11.81, 9.574], [-1.391, -7.743, 9.574], [-1.391, -3.676, 9.574], [-1.391, -19.944, 9.574], [-1.361, -13.826, 11.563], [-1.396, -9.797, 11.633], [-1.42, -5.709, 11.573], [-1.368, -1.658, 11.622], [-1.433, -17.894, 11.632], [-4.144, -13.846, 11.572], [-4.168, -9.756, 11.632], [-4.202, -5.73, 11.564], [-4.137, -1.658, 11.628], [-4.201, -17.898, 11.622], [-0.012, -15.878, 11.598], [0.051, -11.796, 11.613], [-0.048, -7.755, 11.612], [0.015, -3.673, 11.597], [-0.003, -19.943, 11.633], [-4.245, -15.745, 13.675], [-4.028, -11.844, 13.61], [-4.366, -7.679, 13.683], [-4.156, -3.723, 13.64], [-4.175, -19.957, 13.642], [-1.397, -15.83, 13.648], [-1.192, -11.871, 13.682], [-1.527, -7.705, 13.613], [-1.308, -3.804, 13.674], [-1.404, -19.932, 13.64], [-2.692, -13.838, 13.64], [-2.779, -9.774, 13.683], [-2.861, -5.713, 13.641], [-2.666, -1.712, 13.711], [-2.904, -17.84, 13.715], [-6.434, -21.219, 15.935], [-9.226, -21.224, 15.999], [-8.212, -23.694, 15.975], [-7.102, -26.26, 15.879], [-10.987, -23.747, 15.999], [-9.85, -26.246, 15.87], [-8.783, -28.846, 15.972], [-7.889, -31.364, 15.975], [-6.824, -33.966, 15.868], [-5.998, -28.819, 15.948], [-10.673, -31.393, 15.95], [-9.572, -33.952, 15.88], [-8.463, -36.514, 15.974], [-7.437, -38.983, 15.997], [-5.686, -36.464, 16.0], [-10.231, -38.99, 15.938], [-5.553, -19.938, 18.155], [-8.335, -19.938, 18.173], [-7.3, -22.474, 18.191], [-6.251, -25.02, 18.17], [-10.085, -22.483, 18.199], [-9.029, -25.025, 18.17], [-7.974, -27.552, 18.159], [-6.946, -30.101, 18.183], [-5.916, -32.651, 18.136], [-10.756, -27.561, 18.137], [-9.729, -30.11, 18.183], [-8.698, -32.659, 18.159], [-7.644, -35.186, 18.171], [-6.587, -37.728, 18.2], [-10.422, -35.191, 18.172], [-9.372, -37.737, 18.19], [-6.425, -21.21, 20.409], [-9.207, -21.21, 20.409], [-8.164, -23.752, 20.409], [-7.121, -26.294, 20.409], [-10.946, -23.752, 20.409], [-9.903, -26.294, 20.409], [-8.86, -28.836, 20.409], [-7.816, -31.378, 20.409], [-6.773, -33.919, 20.409], [-6.077, -28.836, 20.409], [-10.598, -31.378, 20.409], [-9.555, -33.919, 20.409], [-8.512, -36.461, 20.409], [-7.468, -39.003, 20.409], [-5.73, -36.461, 20.409], [-10.251, -39.003, 20.409], [-5.556, -19.939, 22.645], [-8.338, -19.939, 22.645], [-7.295, -22.481, 22.645], [-6.251, -25.023, 22.645], [-10.077, -22.481, 22.645], [-9.033, -25.023, 22.645], [-7.99, -27.565, 22.645], [-6.947, -30.106, 22.645], [-5.904, -32.648, 22.645], [-10.772, -27.565, 22.645], [-9.729, -30.106, 22.645], [-8.686, -32.648, 22.645], [-7.642, -35.19, 22.645], [-6.599, -37.732, 22.645], [-10.424, -35.19, 22.645], [-9.381, -37.732, 22.645]]}, "structure_relaxed_by_DFT": {"cell_angstrom": [[-5.564, 0.0, 0.0], [0.0, -20.335, 0.0], [0.0, 0.0, 28.145]], "elements": ["Si", "Si", "Si", "Si", "Si", "Pt", "Pt", "Pt", "Pt", "Pt", "Pt", "Pt", "Pt", "Pt", "Pt", "Si", "Si", "Si", "Si", "Si", "Pt", "Pt", "Pt", "Pt", "Pt", "Pt", "Pt", "Pt", "Pt", "Pt", "Si", "Si", "Si", "Si", "Si", "Pt", "Pt", "Pt", "Pt", "Pt", "Pt", "Pt", "Pt", "Pt", "Pt", "Pt", "Pt", "Pt", "Pt", "Pt", "Pt", "Pt", "Pt", "Pt", "Pt", "Si", "Si", "Si", "Si", "Si", "Pt", "Pt", "Pt", "Pt", "Pt", "Pt", "Pt", "Pt", "Pt", "Pt", "Si", "Si", "Si", "Si", "Si", "W", "W", "W", "W", "W", "W", "W", "W", "W", "W", "W", "W", "W", "W", "W", "W", "W", "W", "W", "W", "W", "W", "W", "W", "W", "W", "W", "W", "W", "W", "W", "W", "W", "W", "W", "W", "W", "W", "W", "W", "W", "W", "W", "W", "W", "W", "W", "W", "W", "W", "W", "W", "W", "W", "W", "W", "W", "W", "W", "W", "W", "W", "W", "W"], "positions_angstrom": [[-2.785, -13.846, 5.5], [-2.785, -9.779, 5.5], [-2.785, -5.712, 5.5], [-2.785, -1.645, 5.5], [-2.785, -17.913, 5.5], [-4.129, -15.879, 5.642], [-4.129, -11.812, 5.642], [-4.129, -7.745, 5.642], [-4.129, -3.678, 5.642], [-4.129, -19.946, 5.642], [-1.443, -15.879, 5.645], [-1.443, -11.812, 5.645], [-1.443, -7.745, 5.645], [-1.443, -3.678, 5.645], [-1.443, -19.946, 5.645], [-0.001, -15.878, 7.542], [-0.001, -11.811, 7.542], [-0.001, -7.744, 7.542], [-0.001, -3.677, 7.542], [-0.001, -19.945, 7.542], [-1.387, -13.844, 7.583], [-1.387, -9.778, 7.583], [-1.387, -5.711, 7.583], [-1.387, -1.644, 7.583], [-1.387, -17.912, 7.583], [-4.179, -13.844, 7.583], [-4.179, -9.777, 7.583], [-4.179, -5.71, 7.583], [-4.179, -1.644, 7.583], [-4.179, -17.911, 7.583], [-2.782, -13.844, 9.574], [-2.782, -9.777, 9.574], [-2.782, -5.71, 9.574], [-2.782, -1.643, 9.574], [-2.782, -17.911, 9.574], [-4.173, -15.877, 9.574], [-4.173, -11.81, 9.574], [-4.173, -7.743, 9.574], [-4.173, -3.676, 9.574], [-4.173, -19.944, 9.574], [-1.391, -15.877, 9.574], [-1.391, -11.81, 9.574], [-1.391, -7.743, 9.574], [-1.391, -3.676, 9.574], [-1.391, -19.944, 9.574], [-1.361, -13.824, 11.55], [-1.396, -9.79, 11.616], [-1.414, -5.709, 11.563], [-1.376, -1.66, 11.609], [-1.427, -17.894, 11.616], [-4.146, -13.844, 11.564], [-4.165, -9.762, 11.616], [-4.2, -5.729, 11.549], [-4.141, -1.658, 11.616], [-4.192, -17.894, 11.609], [-0.01, -15.878, 11.573], [0.056, -11.798, 11.58], [-0.052, -7.754, 11.58], [0.013, -3.676, 11.572], [-0.005, -19.944, 11.609], [-4.241, -15.761, 13.632], [-4.028, -11.834, 13.582], [-4.357, -7.7, 13.626], [-4.159, -3.738, 13.598], [-4.171, -19.936, 13.584], [-1.399, -15.818, 13.599], [-1.2, -11.85, 13.626], [-1.528, -7.717, 13.583], [-1.317, -3.79, 13.631], [-1.422, -19.952, 13.58], [-2.69, -13.825, 13.638], [-2.781, -9.774, 13.68], [-2.864, -5.728, 13.637], [-2.689, -1.719, 13.71], [-2.883, -17.836, 13.713], [-6.402, -21.209, 15.89], [-9.219, -21.205, 15.969], [-8.219, -23.694, 15.949], [-7.108, -26.263, 15.858], [-10.989, -23.73, 15.934], [-9.883, -26.242, 15.837], [-8.78, -28.841, 15.937], [-7.897, -31.369, 15.937], [-6.794, -33.968, 15.836], [-5.991, -28.821, 15.906], [-10.686, -31.39, 15.906], [-9.569, -33.948, 15.86], [-8.459, -36.515, 15.951], [-7.451, -39.003, 15.969], [-5.689, -36.478, 15.935], [-10.269, -38.997, 15.893], [-5.554, -19.937, 18.104], [-8.336, -19.936, 18.122], [-7.288, -22.474, 18.133], [-6.249, -25.013, 18.107], [-10.086, -22.478, 18.145], [-9.034, -25.014, 18.112], [-7.979, -27.552, 18.102], [-6.942, -30.1, 18.13], [-5.917, -32.648, 18.081], [-10.759, -27.561, 18.081], [-9.734, -30.11, 18.13], [-8.697, -32.657, 18.102], [-7.641, -35.195, 18.112], [-6.588, -37.73, 18.146], [-10.427, -35.196, 18.109], [-9.386, -37.734, 18.134], [-6.425, -21.208, 20.353], [-9.207, -21.208, 20.353], [-8.164, -23.75, 20.353], [-7.12, -26.292, 20.353], [-10.946, -23.75, 20.353], [-9.902, -26.292, 20.353], [-8.859, -28.834, 20.353], [-7.816, -31.376, 20.353], [-6.772, -33.918, 20.353], [-6.077, -28.834, 20.353], [-10.598, -31.376, 20.353], [-9.555, -33.918, 20.353], [-8.511, -36.459, 20.353], [-7.468, -39.001, 20.353], [-5.729, -36.459, 20.353], [-10.25, -39.001, 20.353], [-5.555, -19.937, 22.588], [-8.338, -19.937, 22.588], [-7.294, -22.479, 22.588], [-6.251, -25.021, 22.588], [-10.076, -22.479, 22.588], [-9.033, -25.021, 22.588], [-7.99, -27.563, 22.588], [-6.946, -30.105, 22.588], [-5.903, -32.647, 22.588], [-10.772, -27.563, 22.588], [-9.729, -30.105, 22.588], [-8.685, -32.647, 22.588], [-7.642, -35.188, 22.588], [-6.599, -37.73, 22.588], [-10.424, -35.188, 22.588], [-9.381, -37.73, 22.588]]}, "notes_on_the_results": {"warnings": ["The ceramic itself would cleave for less than the work of adhesion, at 3.62 J/m²."]}, "run_times": ["search of a film's placings with PET-MAD (139 atoms): 64 s on 16 vCPUs (AMD EPYC).", "r²SCAN+rVV10 relaxation of a slab, 5 runs (64 to 139 atoms): 81 to 979 s each on 16 vCPUs (AMD EPYC, Intel Xeon)."]}